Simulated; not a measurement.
{"formula": "Ce2MgN2Se2", "space_group": "C2/m", "property": "spin–orbit splittings at the band edges", "method": {"name": "r²SCAN with spin–orbit coupling", "program": "dft", "known_error": "In our tests on 11 semiconductors with no atom heavier than tellurium, r²SCAN's split-off energies were typically 5% under the measured ones (in Carrier and Wei, arXiv:cond-mat/0403409), while its gaps are usually too narrow, and its spin splittings have had only one test against measurement (Sakano et al., arXiv:1205.3005)."}, "notes": ["The bands, and so the gap, were made self-consistent with spin–orbit coupling, with no atom moved.", "The crystal has an inversion, which with time reversal keeps every level twofold, so no band's spins are split.", "Coordinates of k are in the reciprocal axes of the conventional cell."], "values": {"r²SCAN_gap_without_the_coupling_eV": 0.86, "r²SCAN_gap_with_the_coupling_eV": 0.77, "valence_top_at": "Γ", "conduction_bottom_at": "near k = (0.22, 0, −0.22)", "valence_spin_splitting_meV": 0, "valence_spin_splitting_coefficient_α_eV_Å": 0, "conduction_spin_splitting_meV": 0, "conduction_spin_splitting_coefficient_α_eV_Å": 0}, "structure": {"cell": {"a": 11.502, "b": 3.851, "c": 7.044, "beta": 121.72}, "sites": [["Ce", "4i", 0.1954, 0, 0.7573], ["Mg", "2a", 0, 0, 0], ["N", "4i", 0.2028, 0, 0.0837], ["Se", "4i", 0.4356, 0, 0.6721]], "relaxed_in": "r²SCAN", "starting_structure": "a calculated one from the Alexandria database"}, "ground_state": {"method": "r²SCAN", "program": "dft", "energy_above_hull_meV_per_atom": 20, "magnetic_order": "none"}, "notes_on_the_results": {"notes": ["Without the coupling, neither edge is a threefold level that lies clear of the other bands, so no split-off energy is given.", "The remaining notes are on the crystal's structure and ground state.", "At its size, the gap in r²SCAN is typically 20 to 40% too narrow, by our tests, and can be under half the real one."]}, "run_times": {"this_property": ["r²SCAN+SOC single point with band energies (7 atoms, 120 k-points, with a search for the band edges over many further k-points): 14 s on 16 vCPUs (Intel Xeon)."]}}